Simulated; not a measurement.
{"formula": "CeHf7O16", "space_group": "P1", "property": "infrared spectrum", "method": {"name": "r²SCAN, from the harmonic vibrations at Γ and the Born charges", "program": "dft", "known_error": "In our tests of r²SCAN on 200 measured infrared and Raman lines of 41 crystals, half of the frequencies were within 1.6% and nine in ten within 7%, soft ones worst, but no intensity was compared with a measurement."}, "notes": ["By symmetry, the optical modes are 69A, seen in both Raman and infrared spectra.", "Only a few kinds of bond are examined in naming a mode's motion, so it may also stretch others.", "The lines are at their harmonic, transverse frequencies. Stability away from Γ wasn't calculated. Intensities are areas, averaged over directions and for a mole of the formula as it's written. A relative one has the largest as 100. Only the main shares of the kinetic energy are given.", "The values leave out spin–orbit coupling.", "The remaining notes are on the crystal's structure and ground state.", "The gap in r²SCAN is typically 20 to 30% too narrow, by our tests.", "With spin–orbit coupling a gap in r²SCAN is usually too narrow, so it needn't be nearer the real one than the gap without."], "caution": "The crystal's structure or ground state is in some doubt; see the notes after the results.", "values": {"infrared_active_lines": 69, "strongest_line_cm-1": 357, "its_intensity_km_per_mol": 3469, "total_intensity_km_per_mol": 25895, "highest_polar_longitudinal_frequency_cm-1": 768, "lines": [{"frequency_cm-1": 93, "symmetry": "A", "relative_intensity": 0, "raman_active": true, "kinetic_energy": "Hf 87%"}, {"frequency_cm-1": 95, "symmetry": "A", "relative_intensity": 1, "raman_active": true, "kinetic_energy": "Hf 55%, Ce 37%"}, {"frequency_cm-1": 100, "symmetry": "A", "relative_intensity": 2, "raman_active": true, "kinetic_energy": "Hf 89%"}, {"frequency_cm-1": 104, "symmetry": "A", "relative_intensity": 0, "raman_active": true, "kinetic_energy": "Hf 91%"}, {"frequency_cm-1": 106, "symmetry": "A", "relative_intensity": 0, "raman_active": true, "kinetic_energy": "Hf 74%, Ce 20%"}, {"frequency_cm-1": 108, "symmetry": "A", "relative_intensity": 3, "raman_active": true, "kinetic_energy": "Hf 80%, O 19%"}, {"frequency_cm-1": 112, "symmetry": "A", "relative_intensity": 0, "raman_active": true, "kinetic_energy": "Hf 96%"}, {"frequency_cm-1": 115, "symmetry": "A", "relative_intensity": 1, "raman_active": true, "kinetic_energy": "Hf 86%"}, {"frequency_cm-1": 115, "symmetry": "A", "relative_intensity": 1, "raman_active": true, "kinetic_energy": "Hf 74%, Ce 19%"}, {"frequency_cm-1": 124, "symmetry": "A", "relative_intensity": 0, "raman_active": true, "kinetic_energy": "Hf 93%"}, {"frequency_cm-1": 128, "symmetry": "A", "relative_intensity": 0, "raman_active": true, "kinetic_energy": "Hf 73%, Ce 25%"}, {"frequency_cm-1": 136, "symmetry": "A", "relative_intensity": 0, "raman_active": true, "kinetic_energy": "Hf 89%"}, {"frequency_cm-1": 139, "symmetry": "A", "relative_intensity": 3, "raman_active": true, "kinetic_energy": "Hf 80%"}, {"frequency_cm-1": 148, "symmetry": "A", "relative_intensity": 9, "raman_active": true, "kinetic_energy": "Hf 65%, O 30%"}, {"frequency_cm-1": 152, "symmetry": "A", "relative_intensity": 7, "raman_active": true, "kinetic_energy": "Hf 79%, O 20%"}, {"frequency_cm-1": 197, "symmetry": "A", "relative_intensity": 34, "raman_active": true, "kinetic_energy": "O 61%, Hf 38%"}, {"frequency_cm-1": 206, "symmetry": "A", "relative_intensity": 1, "raman_active": true, "kinetic_energy": "Hf 74%, O 25%"}, {"frequency_cm-1": 212, "symmetry": "A", "relative_intensity": 11, "raman_active": true, "kinetic_energy": "Hf 61%, O 31%"}, {"frequency_cm-1": 219, "symmetry": "A", "relative_intensity": 1, "raman_active": true, "kinetic_energy": "Hf 74%, O 21%"}, {"frequency_cm-1": 222, "symmetry": "A", "relative_intensity": 30, "raman_active": true, "kinetic_energy": "Hf 53%, O 40%"}, {"frequency_cm-1": 232, "symmetry": "A", "relative_intensity": 10, "raman_active": true, "kinetic_energy": "Hf 57%, O 31%"}, {"frequency_cm-1": 246, "symmetry": "A", "relative_intensity": 26, "raman_active": true, "kinetic_energy": "Hf 45%, O 45%"}, {"frequency_cm-1": 249, "symmetry": "A", "relative_intensity": 14, "raman_active": true, "kinetic_energy": "O 50%, Hf 34%, Ce 16%"}, {"frequency_cm-1": 255, "symmetry": "A", "relative_intensity": 18, "raman_active": true, "kinetic_energy": "Hf 43%, O 40%, Ce 17%"}, {"frequency_cm-1": 273, "symmetry": "A", "relative_intensity": 9, "raman_active": true, "kinetic_energy": "O 50%, Hf 35%"}, {"frequency_cm-1": 278, "symmetry": "A", "relative_intensity": 10, "raman_active": true, "kinetic_energy": "O 88%"}, {"frequency_cm-1": 281, "symmetry": "A", "relative_intensity": 19, "raman_active": true, "kinetic_energy": "O 79%"}, {"frequency_cm-1": 293, "symmetry": "A", "relative_intensity": 4, "raman_active": true, "kinetic_energy": "O 92%"}, {"frequency_cm-1": 297, "symmetry": "A", "relative_intensity": 12, "raman_active": true, "kinetic_energy": "O 91%"}, {"frequency_cm-1": 301, "symmetry": "A", "relative_intensity": 10, "raman_active": true, "kinetic_energy": "O 89%"}, {"frequency_cm-1": 306, "symmetry": "A", "relative_intensity": 35, "raman_active": true, "kinetic_energy": "O 86%"}, {"frequency_cm-1": 313, "symmetry": "A", "relative_intensity": 4, "raman_active": true, "kinetic_energy": "O 87%"}, {"frequency_cm-1": 322, "symmetry": "A", "relative_intensity": 72, "raman_active": true, "kinetic_energy": "O 88%", "motion": "stretches Hf–O"}, {"frequency_cm-1": 354, "symmetry": "A", "relative_intensity": 16, "raman_active": true, "kinetic_energy": "O 98%", "motion": "stretches Hf–O"}, {"frequency_cm-1": 357, "symmetry": "A", "relative_intensity": 100, "raman_active": true, "kinetic_energy": "O 90%", "motion": "stretches Hf–O"}, {"frequency_cm-1": 366, "symmetry": "A", "relative_intensity": 14, "raman_active": true, "kinetic_energy": "O 97%"}, {"frequency_cm-1": 370, "symmetry": "A", "relative_intensity": 67, "raman_active": true, "kinetic_energy": "O 95%", "motion": "stretches Hf–O"}, {"frequency_cm-1": 376, "symmetry": "A", "relative_intensity": 25, "raman_active": true, "kinetic_energy": "O 95%", "motion": "stretches Hf–O"}, {"frequency_cm-1": 385, "symmetry": "A", "relative_intensity": 16, "raman_active": true, "kinetic_energy": "O 97%", "motion": "stretches Hf–O"}, {"frequency_cm-1": 396, "symmetry": "A", "relative_intensity": 24, "raman_active": true, "kinetic_energy": "O 97%", "motion": "stretches Hf–O"}, {"frequency_cm-1": 403, "symmetry": "A", "relative_intensity": 13, "raman_active": true, "kinetic_energy": "O 98%", "motion": "stretches Hf–O"}, {"frequency_cm-1": 434, "symmetry": "A", "relative_intensity": 31, "raman_active": true, "kinetic_energy": "O 97%", "motion": "stretches Hf–O"}, {"frequency_cm-1": 443, "symmetry": "A", "relative_intensity": 15, "raman_active": true, "kinetic_energy": "O 98%", "motion": "stretches Hf–O"}, {"frequency_cm-1": 453, "symmetry": "A", "relative_intensity": 0, "raman_active": true, "kinetic_energy": "O 97%", "motion": "stretches Hf–O"}, {"frequency_cm-1": 457, "symmetry": "A", "relative_intensity": 7, "raman_active": true, "kinetic_energy": "O 98%", "motion": "stretches Hf–O"}, {"frequency_cm-1": 458, "symmetry": "A", "relative_intensity": 3, "raman_active": true, "kinetic_energy": "O 97%", "motion": "stretches Hf–O"}, {"frequency_cm-1": 474, "symmetry": "A", "relative_intensity": 4, "raman_active": true, "kinetic_energy": "O 97%", "motion": "stretches Hf–O"}, {"frequency_cm-1": 477, "symmetry": "A", "relative_intensity": 3, "raman_active": true, "kinetic_energy": "O 98%", "motion": "stretches Hf–O"}, {"frequency_cm-1": 477, "symmetry": "A", "relative_intensity": 3, "raman_active": true, "kinetic_energy": "O 98%", "motion": "stretches Hf–O"}, {"frequency_cm-1": 484, "symmetry": "A", "relative_intensity": 3, "raman_active": true, "kinetic_energy": "O 99%", "motion": "stretches Hf–O"}, {"frequency_cm-1": 497, "symmetry": "A", "relative_intensity": 2, "raman_active": true, "kinetic_energy": "O 98%", "motion": "stretches Hf–O"}, {"frequency_cm-1": 506, "symmetry": "A", "relative_intensity": 2, "raman_active": true, "kinetic_energy": "O 98%", "motion": "stretches Hf–O"}, {"frequency_cm-1": 516, "symmetry": "A", "relative_intensity": 2, "raman_active": true, "kinetic_energy": "O 99%", "motion": "stretches Hf–O"}, {"frequency_cm-1": 517, "symmetry": "A", "relative_intensity": 6, "raman_active": true, "kinetic_energy": "O 98%", "motion": "stretches Hf–O"}, {"frequency_cm-1": 525, "symmetry": "A", "relative_intensity": 2, "raman_active": true, "kinetic_energy": "O 98%", "motion": "stretches Hf–O"}, {"frequency_cm-1": 530, "symmetry": "A", "relative_intensity": 5, "raman_active": true, "kinetic_energy": "O 98%", "motion": "stretches Hf–O"}, {"frequency_cm-1": 541, "symmetry": "A", "relative_intensity": 4, "raman_active": true, "kinetic_energy": "O 98%", "motion": "stretches Hf–O"}, {"frequency_cm-1": 551, "symmetry": "A", "relative_intensity": 0, "raman_active": true, "kinetic_energy": "O 99%", "motion": "stretches Hf–O"}, {"frequency_cm-1": 570, "symmetry": "A", "relative_intensity": 0, "raman_active": true, "kinetic_energy": "O 99%", "motion": "stretches Hf–O"}, {"frequency_cm-1": 579, "symmetry": "A", "relative_intensity": 5, "raman_active": true, "kinetic_energy": "O 99%", "motion": "stretches Hf–O"}, {"frequency_cm-1": 622, "symmetry": "A", "relative_intensity": 4, "raman_active": true, "kinetic_energy": "O 99%", "motion": "stretches Hf–O"}, {"frequency_cm-1": 637, "symmetry": "A", "relative_intensity": 0, "raman_active": true, "kinetic_energy": "O 99%", "motion": "stretches Hf–O"}, {"frequency_cm-1": 657, "symmetry": "A", "relative_intensity": 0, "raman_active": true, "kinetic_energy": "O 100%"}, {"frequency_cm-1": 674, "symmetry": "A", "relative_intensity": 1, "raman_active": true, "kinetic_energy": "O 100%", "motion": "stretches Hf–O"}, {"frequency_cm-1": 677, "symmetry": "A", "relative_intensity": 0, "raman_active": true, "kinetic_energy": "O 100%", "motion": "stretches Hf–O"}, {"frequency_cm-1": 681, "symmetry": "A", "relative_intensity": 0, "raman_active": true, "kinetic_energy": "O 99%", "motion": "stretches Hf–O"}, {"frequency_cm-1": 691, "symmetry": "A", "relative_intensity": 2, "raman_active": true, "kinetic_energy": "O 100%", "motion": "stretches Hf–O"}, {"frequency_cm-1": 702, "symmetry": "A", "relative_intensity": 0, "raman_active": true, "kinetic_energy": "O 100%", "motion": "stretches Hf–O"}, {"frequency_cm-1": 729, "symmetry": "A", "relative_intensity": 14, "raman_active": true, "kinetic_energy": "O 100%", "motion": "stretches Hf–O"}]}, "structure": {"cell": {"a": 7.175, "b": 7.263, "c": 7.323, "alpha": 60.39, "beta": 60.82, "gamma": 89.68}, "sites": [["Ce", "1a", 0.0023, 0.0022, -0.0019], ["Hf", "1a", 0.0262, 0.5426, 0.9484], ["Hf", "1a", 0.0468, 0.026, 0.4463], ["Hf", "1a", 0.4942, 0.0048, 0.5104], ["Hf", "1a", 0.5095, 0.4938, 0.0093], ["Hf", "1a", 0.522, 0.0413, 0.9453], ["Hf", "1a", 0.5367, 0.5188, 0.4494], ["Hf", "1a", 0.9918, 0.5157, 0.5098], ["O", "1a", 0.0025, 0.3403, 0.8346], ["O", "1a", 0.1247, 0.8931, 0.7357], ["O", "1a", 0.1734, 0.8742, 0.2228], ["O", "1a", 0.1776, 0.3576, 0.1166], ["O", "1a", 0.3072, 0.4824, 0.3537], ["O", "1a", 0.3712, 0.6757, 0.6178], ["O", "1a", 0.4018, 0.1703, 0.697], ["O", "1a", 0.4065, 0.116, 0.2439], ["O", "1a", 0.4896, 0.8112, 0.8515], ["O", "1a", 0.6162, 0.3974, 0.7494], ["O", "1a", 0.6561, 0.8439, 0.1289], ["O", "1a", 0.6726, 0.3887, 0.2016], ["O", "1a", 0.8153, 0.0088, 0.3499], ["O", "1a", 0.8731, 0.1701, 0.6353], ["O", "1a", 0.8761, 0.6771, 0.7083], ["O", "1a", 0.8963, 0.6036, 0.2544]], "relaxed_in": "r²SCAN", "starting_structure": "an ordered model of a disordered alloy, made by putting other elements into a structure from the Materials Project or the Crystallography Open Database and relaxing it with the learned potential PET-OMat"}, "ground_state": {"method": "r²SCAN", "program": "dft", "energy_above_hull_meV_per_atom": 44, "magnetic_order": "none"}, "notes_on_the_results": {"notes": ["The Born charges, as means over directions and each element's atoms, are 5.52 for Ce, 5.27 for Hf and −2.65 for O. A line's dipole needn't follow from the mean Born charges, since their principal values run from −4.10 to −1.31 for O.", "The remaining notes are on the crystal's structure and ground state.", "The ground state's band edges weren't searched for again with spin–orbit coupling, so its gap with that may be too wide."]}, "run_times": {"this_property": ["r²SCAN DFPT Γ-point phonons, permittivity and Born charges with their ground state (24 atoms, 60 k-points, 96-point k-mesh for the field's response in a reduced basis): 1.9 h on 16 vCPUs (AMD EPYC)."]}}